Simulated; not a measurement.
{"step": "WOCl4* + Si(CH3)3* → WOCl3* + SiCl(CH3)3*", "face": "W(110)", "about": "Part of a network of reactions for the thermal atomic layer deposition of W on itself. The slab was cut from the crystal at rev-vdW-DF2's lattice (a = 3.172 Å), and is 6.7 Å thick, with its lowest 50% of atoms held. In rev-vdW-DF2's tests of this slab with Cl, CO and an adatom, a finer k-mesh than the energies' moved an energy of adsorption by up to 0.04 eV (2.1%), a wider cell (where the site was the same) by 0.010 eV (0.5%), and more held layers by 0.02 eV (0.8%), where the percentages are of those energies' mean size.", "method": "Plane-wave PAW DFT in our DFT code. rev-vdW-DF2 made the structures and vibrations, from starts that learned potentials proposed, and r²SCAN+rVV10, optB88-vdW and RPBE are single points on those structures. optB88-vdW is close kin to rev-vdW-DF2, so their agreement shows little, and RPBE has no dispersion, so it binds large fragments too weakly. A star marks what is adsorbed. Each fragment is alone in its cell on a clean face, where a film that grows is crowded and rough. Energies are electronic, with no zero-point energy unless they say so. The slab is W64, with its lowest 32 atoms held, in a cell of 1.14 nm² by 25 Å, with a dipole correction. Its k-mesh is 3×3 for structures and 3×3 for energies, which are extrapolated from a Gaussian smearing of 0.2 eV. Each energy had a search for lower electronic states. rev-vdW-DF2's also tested for a magnet, and the other methods have spin only where it found one. Reactants and products are each at their lowest found, and apart, from runs that aren't among those timed here. For a metal complex that any cycle doses, a whole silane, H2, O2, O3 and N2O, that is only among the forms in which it lands from the gas.", "search": "The learned potential PET-MAD began 36 scans and 80 guesses with the bonds half made, and refined the lowest.", "known_errors": ["Against 9 binding energies of H, O and small molecules on Ru, Rh and Ir, derived from measurements, the mean absolute error was 0.33 eV (29% of the mean size) in rev-vdW-DF2, 0.49 (43%) in r²SCAN+rVV10, 0.33 (29%) in optB88-vdW and 0.29 (25%) in RPBE. In rev-vdW-DF2, all of them were too strong. RPBE's error is mostly that of NH₃ and two alkanes, which it binds too weakly or not at all. In rev-vdW-DF2, 7 differences between them of over 0.2 eV (0.61 on average) were 25% off, and 100% had the right sign. So rev-vdW-DF2 missed our pass mark (0.2 eV and 25%, with differences under 50% off and 85% right in sign). Trends between faces are barely tested. No measured case had a halogen, a precursor or a large ligand, or was on Mo or a compound.", "In all 26 whole reactions that were checked against tabulated enthalpies (of metal halides, carbonyls and RuO₄), all four methods put the way from the gaseous precursor to the film too far uphill, by a mean 1.6 to 1.9 eV a molecule (47% to 57% of the mean size). Their spread doesn't show this error, and how it's shared among the steps is unknown.", "A random 162 steps were searched again on PET-MAD alone, about three times as hard and from another seed. In rev-vdW-DF2 its top was over 0.1 eV lower (about 14% of a typical barrier) in 24, and that much higher in 11. Only 10 of the lower ones were converged saddles that lead to the products, and those were at most 0.5 eV lower.", "As a test of the program alone, VASP made r²SCAN+rVV10 single points on the same structures for 1099 steps of smaller fragments without spin. Its barriers differed from our DFT code's by a mean 0.004 eV (0.6% of their mean size), and by at most 0.03."], "outcome": "Its barrier is unknown, which doesn't show that the step is slow. The search with the potential found no path from these reactants to these products.", "reaction_energy_eV": {"rev-vdW-DF2": 0.3, "r²SCAN+rVV10": 0.53, "optB88-vdW": 0.07, "RPBE": -0.46, "range": "0.99 eV, 291% of their mean size (0.46 eV without RPBE)", "signs": "differ, but only by RPBE's"}, "notes": ["SiCl(CH3)3* is taken as it lands from the gas, with no full bond from its Si to the slab. A form with one may be much lower, and may be the one in which it lands on another face."], "run_times": ["a search for a fragment's poses with the learned potential PET-MAD (106 atoms): 863 s on 16 vCPUs (AMD EPYC).", "a search for a step's saddles with the learned potential PET-MAD (119 atoms): 2,601 s on 16 vCPUs (AMD EPYC)."]}